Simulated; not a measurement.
{"formula": "La2NiO4", "space_group": "P4_2/ncm", "property": "Raman spectrum", "method": {"name": "harmonic modes at Γ, from force constants by displacements in r²SCAN+U, and Raman tensors by perturbation theory in PBEsol, with Placzek's formula for a powder's areas at 532 nm and 300 K, off resonance", "program": "The DFT code, with our own scripts for the modes, their symmetries and their areas", "known_error": "In our tests on 11 magnets with a gap, ten of them with a U, half of 62 measured Raman lines were met within 1.2%, and nine in ten within 3.8%."}, "notes": ["Strongest means of largest area. Widths aren't calculated, and a narrow line may stand taller.", "At third order the DFT code takes a magnet only in a GGA without a U, whose gap is usually far too narrow, and the response may then be several times too large. So the lines' areas, the permittivity and any longitudinal frequency are unsettled, and nothing that rests on them counts as a value.", "Only a few kinds of bond are examined in naming a mode's motion, so it may also stretch others.", "The magnetic order has less symmetry than the atoms, and the modes are averaged over its domains, so any splitting that it causes is left out.", "Scattering by magnons is left out.", "The remaining notes are on the crystal's structure and ground state.", "In our tests on oxides of divalent Mn or Ni, the gap in r²SCAN with a U was mostly too narrow, by up to 1.8 eV.", "r²SCAN+U can choose the wrong magnetic order, or give one to a crystal that really has none."], "caution": "Some of these results are doubtful; see the notes after them.", "structure": {"origin_choice": 2, "cell": {"a": 5.549, "c": 12.434}, "sites": [["La", "8i", 0.0104, 0.0104, 0.1366], ["Ni", "4c", 0, 0, 0.5], ["O", "4a", 0.75, 0.25, 0], ["O", "4e", 0.25, 0.25, 0.4802], ["O", "8i", 0.0393, 0.0393, 0.6779]], "relaxed_in": "r²SCAN+U (U = 2.4 eV on Ni)", "starting_structure": "a measured one from the Crystallography Open Database"}, "values": {"lines_allowed_by_symmetry": 23, "strongest_line_cm-1": null, "strongest_line_percent_of_area": null, "strongest_line_efficiency_1e-9_per_cm_per_sr": null, "total_efficiency_1e-9_per_cm_per_sr": null, "lines": [{"frequency_cm-1": 74, "symmetry": "Eg", "area_percent_of_strongest": null, "kinetic_energy_and_motion": "La 96%"}, {"frequency_cm-1": 86, "symmetry": "B1g", "area_percent_of_strongest": null, "kinetic_energy_and_motion": "O 70%, La 30%"}, {"frequency_cm-1": 97, "symmetry": "Eg", "area_percent_of_strongest": null, "kinetic_energy_and_motion": "La 96%"}, {"frequency_cm-1": 118, "symmetry": "A1g", "area_percent_of_strongest": null, "kinetic_energy_and_motion": "La 95%"}, {"frequency_cm-1": 128, "symmetry": "B1g", "area_percent_of_strongest": null, "kinetic_energy_and_motion": "La 69%, O 31%"}, {"frequency_cm-1": 132, "symmetry": "B2g", "area_percent_of_strongest": null, "kinetic_energy_and_motion": "La 93%"}, {"frequency_cm-1": 153, "symmetry": "B2g", "area_percent_of_strongest": null, "kinetic_energy_and_motion": "La 89%"}, {"frequency_cm-1": 161, "symmetry": "Eg", "area_percent_of_strongest": null, "kinetic_energy_and_motion": "La 75%, O 25%"}, {"frequency_cm-1": 163, "symmetry": "Eg", "area_percent_of_strongest": null, "kinetic_energy_and_motion": "O 77%, La 23%"}, {"frequency_cm-1": 171, "symmetry": "A1g", "area_percent_of_strongest": null, "kinetic_energy_and_motion": "O 84%, La 16%"}, {"frequency_cm-1": 195, "symmetry": "Eg", "area_percent_of_strongest": null, "kinetic_energy_and_motion": "O 95%"}, {"frequency_cm-1": 234, "symmetry": "A1g", "area_percent_of_strongest": null, "kinetic_energy_and_motion": "La 85%, O 15%"}, {"frequency_cm-1": 237, "symmetry": "B2g", "area_percent_of_strongest": null, "kinetic_energy_and_motion": "O 94%"}, {"frequency_cm-1": 254, "symmetry": "Eg", "area_percent_of_strongest": null, "kinetic_energy_and_motion": "O 98%"}, {"frequency_cm-1": 295, "symmetry": "B1g", "area_percent_of_strongest": null, "kinetic_energy_and_motion": "O 100%"}, {"frequency_cm-1": 304, "symmetry": "A1g", "area_percent_of_strongest": null, "kinetic_energy_and_motion": "O 95%"}, {"frequency_cm-1": 339, "symmetry": "B2g", "area_percent_of_strongest": null, "kinetic_energy_and_motion": "O 96%"}, {"frequency_cm-1": 355, "symmetry": "Eg", "area_percent_of_strongest": null, "kinetic_energy_and_motion": "O 97%; stretches Ni–O"}, {"frequency_cm-1": 418, "symmetry": "A1g", "area_percent_of_strongest": null, "kinetic_energy_and_motion": "O 100%; stretches Ni–O"}, {"frequency_cm-1": 488, "symmetry": "Eg", "area_percent_of_strongest": null, "kinetic_energy_and_motion": "O 100%"}, {"frequency_cm-1": 512, "symmetry": "Eg", "area_percent_of_strongest": null, "kinetic_energy_and_motion": "O 100%; stretches Ni–O"}, {"frequency_cm-1": 576, "symmetry": "B2g", "area_percent_of_strongest": null, "kinetic_energy_and_motion": "O 91%; stretches Ni–O"}, {"frequency_cm-1": 687, "symmetry": "Eg", "area_percent_of_strongest": null, "kinetic_energy_and_motion": "O 100%; stretches Ni–O"}], "optical_modes_by_where_symmetry_allows_them": {"Raman": "5A1g + 3B1g + 5B2g + 10Eg", "infrared": "7A2u + 12Eu", "neither Raman nor infrared": "3A1u + 3A2g + 8B1u + 3B2u"}, "mean_electronic_permittivity_in_PBEsol": null}, "ground_state": {"method": "r²SCAN+U", "program": "dft", "energy_above_hull_meV_per_atom": 10, "magnetic_order": "antiferromagnetic"}, "notes_on_the_results": {"notes": ["By the unsettled areas, the line of largest area, at 304 cm⁻¹ and of symmetry A1g, has an efficiency of 6698 × 10⁻⁹ per cm and steradian, and 37% of the area of all the lines. Together, they have 17875 × 10⁻⁹ per cm and steradian.", "The line at 418 cm⁻¹ is 91% as strong as the strongest, so a small error could make them change places.", "In the vibration at 304 cm⁻¹, with the largest move of an atom taken as 0.1 Å, the first-order changes of length include −0.01 to +0.03 Å for Ni–O (1.96 to 2.23 Å long, and changing most at 2.23) and −0.07 to +0.06 Å for La–O (2.34 to 2.70 Å long, and changing most at 2.70).", "For the three strongest lines by the unsettled areas, the sites with at least 15% of the kinetic energy are: O2 (57%) and O3 (38%) in the A1g line at 304 cm⁻¹; O3 (97%) in the A1g line at 418 cm⁻¹; La (85%) and O3 (15%) in the A1g line at 234 cm⁻¹. An element's sites are numbered in the structure's order.", "The Raman tensors hadn't quite settled with the k-points and the real-space grids. The DFT code bounds their error by 15% of the largest entry, and a strength goes as their square.", "With a least direct gap of only 0.63 eV in PBEsol, the Raman strengths are rough, and in our test a gap of 1.2 eV gave ZnO the wrong strongest line. They grow fast as a gap narrows, so any error in the gap shows in them, and a laser of 2.33 eV that is near the real gap, or above it, gives other strengths, by resonance.", "A separate calculation of its harmonic spectrum, by frozen waves, found no imaginary mode at its own wavevectors."]}, "run_times": {"this_property": ["r²SCAN+U finite-difference Γ-point phonons with their ground state (28 atoms, 75 k-points, spin-polarised): 63 min on 16 vCPUs (AMD EPYC).", "PBEsol single point (28 atoms, 32 k-points, spin-polarised): 38 s on 4 vCPUs (AMD EPYC).", "PBEsol single point (28 atoms, 100 k-points, spin-polarised): 28 s on 16 vCPUs (AMD EPYC).", "PBEsol DFPT Raman tensors and χ⁽²⁾ with their ground state (28 atoms, 32 k-points, 600-point k-mesh for the field's response in a reduced basis, spin-polarised): 3.6 h on 32 vCPUs (Intel Xeon).", "PBEsol single point with band energies, 2 runs (28 atoms, 100 k-points, spin-polarised): 27 s (bands at 22 k-points) and 63 s (bands at 126 k-points) on 16 vCPUs (AMD EPYC).", "Together these used 132 vCPU-hours."]}}